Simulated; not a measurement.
{"material": "amorphous Ga₅₀Hf₅₀ oxide", "nominal_atomic_percent": {"Ga": 18.18, "Hf": 18.18, "O": 63.64}, "how_its_cells_were_made": "The learned potential PET-MAD-S 1.6 cooled 6 melts of about 99 atoms (starting temperature 4100 to 4500 K) at 91 to 99 K/ps, with its pressure corrected to DFT's, to 45% of their starting temperature, and then to 300 K in a few ps. VASP, in r²SCAN+rVV10 without spin, then relaxed each glass's atoms and volume at 0 K. Springs kept the hot anions from pairing. So fast a quench leaves more disorder than a real glass has, and the composition may really crystallise or unmix.", "cell": "Number 6 of 6. One cell's values scatter about the glass's.", "atoms_in_the_cell": {"Ga": 18, "Hf": 18, "O": 63}, "structure": {"method": "A learned potential's quench, last relaxed in r²SCAN+rVV10 by our DFT code.", "cubic_cell_side_angstrom": 10.595, "positions_angstrom": {"Ga": [[3.62, 3.69, 5.02], [5.07, 3.32, 10.3], [7.44, 5.46, 0.29], [4.6, 5.25, 2.25], [7.0, 8.44, 5.38], [9.26, 1.22, 5.43], [1.64, 0.46, 7.8], [7.68, 5.92, 7.74], [2.45, 5.31, 0.46], [0.36, 2.7, 0.2], [8.24, 0.12, 2.78], [2.38, 3.5, 8.2], [9.3, 3.94, 5.64], [6.7, 8.17, 9.59], [1.03, 2.37, 3.58], [9.49, 7.93, 3.6], [5.2, 3.35, 7.19], [3.27, 7.86, 1.85]], "Hf": [[4.1, 6.56, 4.9], [1.07, 10.03, 1.55], [9.48, 8.86, 7.12], [10.05, 4.97, 2.85], [3.85, 9.17, 6.85], [5.76, 0.97, 4.62], [10.48, 5.2, 9.04], [8.02, 3.02, 8.49], [8.92, 10.5, 10.5], [3.9, 1.86, 2.22], [1.18, 8.18, 9.41], [7.51, 3.17, 2.36], [6.67, 0.08, 8.01], [4.09, 10.33, 10.43], [6.4, 8.35, 2.26], [1.09, 6.36, 6.1], [4.36, 6.44, 8.51], [1.27, 9.61, 4.69]], "O": [[6.31, 6.41, 8.99], [5.4, 2.75, 5.42], [8.64, 5.93, 9.47], [8.5, 2.41, 6.57], [8.78, 4.61, 1.38], [6.34, 4.85, 1.78], [3.22, 10.34, 8.61], [5.19, 8.42, 8.21], [4.71, 9.08, 1.35], [6.07, 10.03, 9.83], [6.87, 3.69, 10.18], [7.79, 9.59, 1.32], [10.4, 5.36, 4.92], [6.95, 7.28, 0.65], [1.19, 0.59, 3.36], [10.41, 9.08, 0.2], [2.77, 2.93, 3.57], [2.72, 7.68, 8.08], [0.39, 9.74, 8.28], [1.31, 2.04, 8.51], [2.46, 5.33, 5.11], [0.06, 0.94, 0.46], [2.67, 0.65, 1.12], [4.18, 4.08, 8.84], [8.47, 4.08, 3.9], [7.99, 7.37, 6.65], [10.58, 7.19, 7.86], [9.86, 9.68, 3.08], [1.41, 5.01, 7.64], [4.73, 4.84, 4.04], [8.34, 1.01, 8.9], [2.42, 8.85, 0.31], [5.25, 0.07, 6.47], [4.57, 5.74, 6.65], [4.79, 1.57, 0.25], [4.83, 7.16, 2.96], [2.0, 8.78, 2.93], [10.29, 10.42, 5.89], [10.28, 6.82, 2.46], [8.24, 9.06, 8.89], [3.85, 6.33, 10.43], [2.34, 10.46, 6.17], [4.12, 0.53, 3.7], [0.95, 6.4, 10.31], [3.89, 3.84, 1.14], [6.79, 4.33, 7.42], [0.51, 3.36, 2.06], [6.09, 1.99, 8.21], [10.49, 8.04, 5.26], [7.98, 1.4, 4.1], [2.73, 6.06, 2.13], [8.32, 1.51, 1.44], [5.8, 2.23, 2.78], [5.18, 8.2, 5.5], [6.67, 9.85, 3.7], [1.57, 3.97, 10.11], [3.33, 3.0, 6.7], [7.7, 7.57, 3.83], [9.25, 4.72, 7.35], [7.78, 9.91, 6.35], [9.69, 3.39, 9.65], [2.54, 7.94, 5.49], [10.55, 2.58, 5.01]]}}, "density": {"method": "The volume that VASP's r²SCAN+rVV10 gave after the learned potential's quench.", "known_error": "It was 4% from the measured density (root mean square) in 45 oxide glasses and dense films.", "g_per_cm3": 7.64}, "thermal_conductivity": {"method": "Calculated by the harmonic theory of Allen and Feldman, in r²SCAN+rVV10 without spin, by our plane-wave PAW DFT code. That relaxed the cell's atoms again at its volume, to 0.003 eV/Å, and found its force constants by perturbation theory, at 500 eV and Γ. They were interpolated to 4×4×4 wavevectors, with the long-ranged forces of the Born charges. A mode's diffusivity sums its couplings to the others by the heat flux, and we gave that sum's delta function a Gaussian's standard deviation of 1.1 meV, which is four spacings of the lower half of the modes. The modes have Bose–Einstein statistics, and the structure is frozen at every temperature. Anharmonicity, the long free paths of sound waves, any electrons' heat and a film's interfaces are left out.", "known_error": "It usually reads low, and it failed its check on films. For about 55 bulk oxide glasses at room temperature, it gave a median 0.8 of the measured value, and 0.65 to 1.1 for eight in ten. About a quarter of those were measured as diffusivities, which we multiplied by our own heat capacities. For 19 oxide and nitride films the median was 0.8 too, but that range was 0.5 to 1.6, and it predicted the changes between one laboratory's films no better than assuming none. In–Zn and In–Ga–Zn oxides read 0.45 to 0.75, and no oxide of Hf or Zr could be checked. Other temperatures are nearly unchecked, and the cold values can be much lower still, as Si₃N₄'s was at 100 K.", "cautions": ["Some of these results are doubtful; see the notes after them."], "at_300_k_w_per_m_k": 0.827, "along_x_y_and_z_at_300_k_w_per_m_k": [0.799, 0.817, 0.866], "by_temperature_w_per_m_k": {"100 K": 0.414, "150 K": 0.568, "200 K": 0.683, "250 K": 0.767, "300 K": 0.827, "400 K": 0.903, "500 K": 0.946, "600 K": 0.972}, "notes_on_the_results": {"cautions": ["In this cell, the Bragg reflections are near or over our limit for a glass, so there may be some crystalline order."]}}, "dielectric_response": {"method": "Perturbation theory in r²SCAN+rVV10 by our DFT code, on a shifted 2×2×2 mesh, with the ions' part from the harmonic modes at Γ. One soft mode can dominate that part in a cell.", "known_error": "These weren't themselves checked against measurements. In 356 oxide cells both constants were a median 2% above those of a method in VASP, whose static constant erred by about 25% against measured oxides. That one was 1.6 to 1.8 times too high for five of nine films with much La or Zr, and only 0.4 to 0.6 of the four highest measured constants, those of Nb₂O₅, SrTa₂O₆, LaLuO₃ and a bismuth borate.", "electronic_dielectric_constant": 4.01, "static_dielectric_constant": 18.0, "mean_born_charges_e": {"Ga": 3.11, "Hf": 4.85, "O": -2.27}}, "run_times": ["r²SCAN+rVV10 relaxation, perturbation theory with a field and Allen–Feldman sums in our DFT code (99 atoms): 748 s on 16 vCPUs (AMD EPYC)."]}